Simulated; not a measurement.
{"material": "amorphous Al₀.₉In₀.₁O₁.₂₉N₀.₁₄ on GaN", "family": "amorphous insulators on GaN and silicon carbide", "design": {"channel": "GaN", "host": "Al", "guest": "In", "share": 0.1, "nitrogen": 0.1}, "what": "band alignment of amorphous Al₀.₉In₀.₁O₁.₂₉N₀.₁₄ on GaN(0001)", "method": "The line-up is the mean of 10 stacks in r²SCAN, and the insulator's edges are the median of 6 vibrating cells in dielectric-dependent PBE0. All were quenched with the learned potential PET-MAD. The channel's edges are HSE06's, with spin–orbit coupling. The code is our DFT code, but for the channel's lattice and spin–orbit shift and the permittivity, which are VASP's. The interfaces are abrupt, with no interlayer. A stack has a gap if r²SCAN gives it over 0.3 eV at its one k-point. The others are averaged in, and the barriers are unsound if they are the majority. The optical permittivity is from r²SCAN in VASP.", "check_against_measurements": {"summary": "Barriers for holes were compared with 18 photoemission values from three groups, mostly of simple oxides on GaN. A change of insulator within one group's values was 0.63 eV off, against 1.03 eV for predicting no change, but among the metal oxides alone it was hardly better than predicting no change. Barriers for electrons failed the same check (1.6 eV off, no better than no change), and oxynitrides, the interface's own dipole and the other properties are unchecked.", "properties": {"barrier for holes": {"bar": "missed, with an error in a change of 0.63 eV, where 0.5 was allowed and predicting no change gives 1.03", "least_change_taken_as_resolved": "0.65 eV"}}, "failed": {"barrier for electrons": "an error in a change of 1.63 eV, against a bar of 0.50 and 1.60 for predicting no change"}}, "known_limit": "Against 12 measured cases on GaN and SiC, ten of this method's conduction edges were within about 0.8 eV, as often high as low. MgO's was about 3 eV too low, and that of an oxide of Al and Ti 1.5 eV too high. So a change in the barrier for electrons between insulators was no better than predicting none.", "caveats": ["By our own rule, a cell is partly crystallised if its cations' strongest Bragg peak is over half a perfect crystal's. Glassy ones have 0.15 to 0.4 of it, and some lie between.", "The hybrid's gaps of these glasses can miss those of real films by about 2 eV either way. Silica's is 9.9 eV against a measured 8.9 (Afanas'ev and Stesmans, 2000), and MgO's barriers on GaN are 2.3 eV for holes and 0.1 for electrons, against a measured 1.2 and 2.8 (Supardan and colleagues, 2019)."], "against_photoemission": "This very pair wasn't compared. In the check's Al₂O₃ on GaN, the insulator's conduction edge over the channel's valence edge is 0.13 eV above the median of 3 series of measurements (whose values span 0.8 eV), and the barrier for holes is within 0.1 eV of the median of 2 series of measurements (whose values span 0.8 eV). Nitrogen moves the valence edge, and this design may miss by another amount.", "percent_of_stacks_with_a_gap": 100.0, "channel_gap_ev": 3.154, "values": {"electron_barrier_ev": 1.484, "hole_barrier_ev": 0.916, "insulator_gap_ev": 5.554}, "standard_errors_of_sampling": {"electron_barrier_ev": 0.16, "hole_barrier_ev": 0.145, "insulator_gap_ev": 0.116}, "partly_crystallised_but_counted_with_the_rest": {"stacks": "0 of 10", "cells_of_the_glass": "0 of 6"}, "definitions": "The barrier for holes is the channel's valence edge less the insulator's, and that for electrons is the insulator's conduction edge less the channel's. By our own rule, the glass's valence edge passes over one filled level for every 20 anions, which in oxides usually puts it 0.2 to 0.7 eV under the highest, and with nitrogen can put it further. Its conduction edge passes over up to as many empty levels that are spread over fewer than ten atoms.", "run_times": ["r²SCAN and HSE06 on the channel's crystal in our DFT code (4 atoms): 11 s on 16 vCPUs (Intel Xeon).", "melt, quench and vibrations of the glass with PET-MAD, 6 runs (124 atoms): 2,678 to 4,357 s each on 4 vCPUs (AMD EPYC).", "r²SCAN relaxation of the glass in our DFT code, 6 runs (124 atoms): 111 to 224 s each on 16 vCPUs (AMD EPYC, Intel Xeon).", "levels of the glass in our DFT code, once with HSE06 and twice with dielectric-dependent PBE0, 6 runs (124 atoms): 157 to 560 s each on 16 vCPUs (AMD EPYC, Intel Xeon).", "melt and quench of the insulator on the channel with PET-MAD, 10 runs (308 atoms): 1,032 to 2,370 s each on 16 vCPUs (AMD EPYC, Intel Xeon).", "r²SCAN relaxation of the stack in our DFT code, 10 runs (398 atoms): 231 to 780 s each on 16 vCPUs (AMD EPYC, Intel Xeon)."]}